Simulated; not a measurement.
{"formula": "CuSbS3", "space_group": "R-3", "property": "Seebeck coefficient against doping and temperature", "of": {"carriers": "holes"}, "method": {"name": "Boltzmann equation at a constant relaxation time, on r²SCAN's bands with spin–orbit coupling and without rVV10", "program": "The DFT code and BoltzTraP2 26.3.1", "known_error": "In our tests on 18 doped crystals with gaps under 1 eV in r²SCAN, it missed 76 measured coefficients by 24 μV/K in the median, and nine in ten by under 100."}, "notes": ["BoltzTraP2 interpolated the bands from 407 k-points that symmetry leaves distinct, and misses further points near the edges by about 1 meV.", "The undoped values hang on the gap, and the coefficient above all on the assumption that electrons and holes have the same relaxation time. At 300 K they hold only for a perfect crystal, since a real one's defects can outnumber so few carriers.", "Each mass is that of one parabolic band with as many holes and the same conductivity or Seebeck coefficient. Those are of the holes alone, and count the undoped crystal's own among them.", "While one sign of carrier conducts, the coefficient depends on how the relaxation time changes with energy, and not on its length. The second set of values has scattering in proportion to the density of states, which in doped crystals missed measurements by more, nearly always falling short, and sometimes had the wrong sign.", "Doping only moves the Fermi level in the static crystal's bands, which is crude at 10²¹ per cm³. Phonon drag and polarons are left out, and whether the crystal can be so doped or so heated isn't calculated.", "The remaining notes are on the crystal's structure and ground state.", "r²SCAN+rVV10 puts Cu's and Ag's filled d levels too high, so such a compound's gap is typically 0.6 to 1.1 eV too narrow, and can close."], "caution": "Some of these results are doubtful; see the notes after them.", "values": {"net_doping_per_cm3": [1e+18, 1e+19, 1e+20, 1e+21], "seebeck_coefficient_microvolt_per_K": {"300 K": [597, 417, 231, 76], "600 K": [-89, 273, 309, 130], "900 K": [-51, 8, 285, 166]}, "seebeck_coefficient_with_scattering_by_density_of_states_microvolt_per_K": {"300 K": [-28, 325, 166, 64], "600 K": [-216, -254, 156, 102], "900 K": [-139, -149, -107, 117]}, "seebeck_coefficient_by_axis_microvolt_per_K": {"a": {"300 K": [600, 417, 231, 76], "600 K": [-68, 292, 310, 130], "900 K": [-36, 25, 290, 166]}, "c": {"300 K": [369, 398, 214, 75], "600 K": [-319, -262, 266, 148], "900 K": [-248, -250, -37, 203]}}, "conductivity_over_relaxation_time_1e18_per_ohm_m_s": {"300 K": [0.032, 0.31, 3.0, 29], "600 K": [0.38, 0.42, 2.9, 28], "900 K": [1.8, 1.8, 3.1, 26]}, "conductivity_over_relaxation_time_by_axis_1e18_per_ohm_m_s": {"a": {"300 K": [0.047, 0.46, 4.5, 43], "600 K": [0.52, 0.61, 4.3, 41], "900 K": [2.6, 2.5, 4.6, 39]}, "c": {"300 K": [0.001, 0.0083, 0.078, 0.62], "600 K": [0.098, 0.044, 0.073, 0.66], "900 K": [0.39, 0.33, 0.16, 0.72]}}, "undoped_seebeck_coefficient_microvolt_per_K": {"300 K": -326, "600 K": -132, "900 K": -57}, "undoped_seebeck_coefficient_with_scattering_by_density_of_states_microvolt_per_K": {"300 K": -436, "600 K": -206, "900 K": -138}, "undoped_seebeck_coefficient_by_axis_microvolt_per_K": {"a": {"300 K": -300, "600 K": -113, "900 K": -42}, "c": {"300 K": -508, "600 K": -313, "900 K": -248}}, "undoped_conductivity_over_relaxation_time_1e18_per_ohm_m_s": {"300 K": 0.0096, "600 K": 0.41, "900 K": 1.9}, "undoped_conductivity_over_relaxation_time_by_axis_1e18_per_ohm_m_s": {"a": {"300 K": 0.013, "600 K": 0.55, "900 K": 2.6}, "c": {"300 K": 0.0036, "600 K": 0.11, "900 K": 0.39}}, "undoped_carriers_of_each_sign_per_cm3": {"300 K": 4.3e+16, "600 K": 3.4e+18, "900 K": 2.1e+19}, "fermi_level_below_the_valence_band_top_eV": {"300 K": [-0.11, -0.05, 0.01, 0.13], "600 K": [-0.22, -0.17, -0.05, 0.12], "900 K": [-0.25, -0.23, -0.12, 0.09]}, "conductivity_mass_in_electron_masses": {"300 K": [0.9, 0.91, 0.93, 0.99], "600 K": [0.97, 0.97, 0.98, 1.0], "900 K": [1.0, 1.0, 1.0, 1.1]}, "seebeck_mass_in_electron_masses": {"300 K": [2.6, 2.6, 2.7, 2.6], "600 K": [2.6, 2.6, 2.6, 2.5], "900 K": [2.5, 2.5, 2.5, 2.4]}, "highest_power_factor_over_relaxation_time_1e10_W_per_m_K2_s": {"300 K": 21, "600 K": 48, "900 K": 73}, "doping_at_that_power_factor_per_cm3": {"300 K": 4e+20, "600 K": 7e+20, "900 K": 1e+21}, "seebeck_coefficient_at_that_power_factor_microvolt_per_K": {"300 K": 136, "600 K": 155, "900 K": 166}, "gap_of_these_bands_eV": 0.29}, "structure": {"cell": {"a": 6.282, "c": 18.16}, "sites": [["Cu", "6c", 0, 0, 0.0752], ["Sb", "6c", 0, 0, 0.3345], ["S", "18f", 0.0033, 0.3522, 0.9168]], "relaxed_in": "r²SCAN+rVV10", "starting_structure": "a calculated one from the Alexandria database"}, "ground_state": {"method": "r²SCAN+rVV10", "program": "dft", "energy_above_hull_meV_per_atom": 38, "magnetic_order": "none"}, "notes_on_the_results": {"notes": ["The undoped crystal's own electrons and holes change the coefficient by 10 μV/K or more up to 10¹⁸ per cm³ at 300 K, up to 10¹⁹ at 600 K and up to 10²⁰ at 900 K, and the second set's often at heavier doping and lower temperature too. Those values, of which some even have their sign reversed, hang on the gap, and on giving electrons and holes the same relaxation time. r²SCAN usually makes a gap too narrow. HSE06 gives these bands a gap of 0.86 eV.", "The bands have a gap of 0.29 eV, against a gap of 0.30 eV without spin–orbit coupling.", "Within 0.3 eV of their top, the valence bands have maxima at the zone-boundary point k = (0, 0, 1.5) (one valley), at the zone-boundary point k = (0, 0, 1.5) (one valley, 0.05 eV lower) and at the zone-boundary point k = (0, 0, 1.5) (one valley, shared by 2 bands, 0.25 eV lower). Here k is in the reciprocal axes of the conventional cell. Valleys with a barrier of under 15 meV between them count as one.", "The values without an axis are for grains of all orientations side by side. It can conduct under 5% as well along c as it does at best, so the coefficient there is of little use, and a few carriers of the other sign can set it.", "The highest power factor is sought among the dopings of 10¹⁷ to 10²¹ per cm³ that give the coefficient the carriers' own sign, and leave the Fermi level within 0.5 eV of the gap. At 900 K it is still rising at one of those limits."]}, "run_times": {"this_property": ["r²SCAN single point, 2 runs (10 atoms): 8 s (4×4×4 k-mesh) and 12 s (200 k-points) on 4 vCPUs (AMD EPYC).", "r²SCAN single point with band energies (10 atoms, 100 k-points, bands at 112 k-points): 9 s on 16 vCPUs (AMD EPYC).", "r²SCAN single point with band energies (10 atoms, 100 k-points, bands at 13 k-points): 15 s on 4 vCPUs (AMD EPYC).", "r²SCAN+SOC single point with band energies, 4 runs (10 atoms, 98 k-points): from 14 s (bands at 36 k-points) to 40 s (bands at 249 k-points) on 16 vCPUs (AMD EPYC), summing to 90 s.", "BoltzTraP2, band interpolation and Boltzmann transport (10 atoms, 9 bands, 407 irreducible k-points): 15 s on 4 vCPUs (Intel Xeon).", "BoltzTraP2, band interpolation and search for valleys (10 atoms, 9 bands, 407 irreducible k-points): 14 s on 4 vCPUs (Intel Xeon).", "Together these used 31 vCPU-minutes."]}}